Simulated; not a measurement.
{"property": "core-level binding energies and their shifts (XPS)", "molecule": "Zn(acac)2", "molecule_name": "bis(acetylacetonato)zinc", "structure_from": "One conformer of a single free molecule, which r²SCAN+rVV10 in our DFT code relaxed from the learned potential OrbMol's. Some such vapours are largely dimers, and some of these compounds may never have been made.", "series": ["Core levels of compounds of Zn, as free molecules, changing the ligands", "Core levels of the compounds M(acac)2, as free molecules, changing the central atom M"], "definition": "A binding energy is the energy that takes one electron out of that atom's core shell, with the other electrons relaxed and the nuclei held, as in the main line of an X-ray photoelectron spectrum (XPS). It counts from the vacuum level. A shift is this line less the other, so that a positive one is a higher binding energy. Its initial-state part is the change in the depth of the shell's Kohn–Sham level without a hole, and its final-state part is the rest, which is negative where the hole is better screened. Satellites, multiplets and vibrations are left out.", "method": "Plane-wave PAW DFT in VASP 6.6.1, in r²SCAN, HSE06, RPBE and PBEsol, all on that one structure, with a cutoff of 450 eV, real-space projectors, Gaussian smearing of 0.05 eV and a cube 20 Å wide, with the Coulomb kernel cut off. The PAW files are Zn, C, O and H. Each energy is the difference of two self-consistent total energies, with and without the hole (ΔSCF). The hole is spherical and has no spin, and the rest of the core is frozen. The runs have no spin. The electron leaves the molecule. With a hole the bands' fillings are held, with few or no empty bands, so VASP's warnings of too few bands and of their order are expected. The energy is minimised until a step gains under 3 meV, or for at most 40 steps (twice, if those still gain over 30), in PBEsol from the ground state's orbitals, and then in each other functional from the last one's. That aims at the state which grows out of the ground state, though where the hole pulls an empty level down, electrons can drift into it. Charges are Bader's, from critic2, and count the hole's own. They're only a rough guide to a shift, since a hole makes its atom's basin swell, and the border between two atoms of one element moves easily.", "scale": "The calculation gives only differences, so each functional is made to match one measured line of each element, which no shift depends on: Zn 2p3/2 at 1021.8 eV from the Fermi level in zinc (as given by the X-Ray Data Booklet), with HSE06 made to match r²SCAN on ZnMe2 gas instead; C 1s at 290.84 eV in CH4 gas (as given by Wang and Chong, 2025); O 1s at 539.9 eV in H2O gas (as given by Ozaki et al., 2016). ", "known_errors": "Our lab check was on free molecules. r²SCAN missed 90 measured shifts between two gases or two atoms of one by 0.14 eV on average, or 7% of their mean size (HSE06 by 0.16 eV, RPBE by 0.21 eV and PBEsol by 0.17 eV), and by 0.8 at most, and had the right sign in 86 of the 86 of 0.2 eV or more. That met our own marks. It didn't cover all of this molecule's elements. The scale of Zn is set in a metallic crystal, and carries over to other materials less well. On such scales r²SCAN's binding energies of gases were off from measurements by -0.1 to +0.1 eV for Sn, -1.2 to -0.3 eV for Ti, -1.1 to -0.3 eV for Cr, +0.3 to +0.4 eV for Fe and +0.2 to +0.9 eV for Co (at most 0.3%), and no other element was tested. A distance between such a line and another element's has that error too, and shifts between like compounds should be surer. On the molecules by which we chose the PAW files, r²SCAN's shifts differed on average from those of all-electron PySCF, whose whole core relaxes, by 0.14 eV for Zn (6%; 3 molecules; 0.29 eV in the final-state part alone), 0.05 eV for C (1%; 10 molecules; 0.03 eV in the final-state part alone) and 0.03 eV for O (2%; 8 molecules; 0.05 eV in the final-state part alone). A line also depends on its structure: bonds 0.02 Å shorter moved one molecule's Hf 4f by 0.22 eV.", "lines": [{"line": "Zn 2p3/2", "atom": "Zn1", "which_is": "Zn bonded to 4 O", "atoms_like_it_with_itself": 1, "bond_lengths_ang": {"O": [1.93, 1.93, 1.93, 1.93]}, "binding_energy_eV": {"r²SCAN": 1027.03, "HSE06": 1027.14, "RPBE": 1026.91, "PBEsol": 1027.05}, "shifts": [{"from": "free ZnMe2's Zn bonded to 2 C", "eV": {"r²SCAN": -1.65, "HSE06": -1.54, "RPBE": -1.65, "PBEsol": -1.61}, "initial-state_part_in_r²SCAN_eV": -1.9, "final-state_part_in_r²SCAN_eV": 0.25}], "in_r²SCAN": {"bader_charge_without_and_with_the_hole_e": [1.37, 1.98]}}, {"line": "C 1s", "atom": "C2", "which_is": "C bonded to 3 H and C", "atoms_like_it_with_itself": 4, "bond_lengths_ang": {"H": [1.09, 1.09, 1.09], "C": [1.5]}, "binding_energy_eV": {"r²SCAN": 290.62, "HSE06": 290.66, "RPBE": 290.53, "PBEsol": 290.62}, "shifts": [{"from": "free CH4's C bonded to 4 H", "eV": {"r²SCAN": -0.22, "HSE06": -0.18, "RPBE": -0.31, "PBEsol": -0.22}, "initial-state_part_in_r²SCAN_eV": 0.55, "final-state_part_in_r²SCAN_eV": -0.77}], "in_r²SCAN": {"bader_charge_without_and_with_the_hole_e": [0.02, -1.14]}}, {"line": "C 1s", "atom": "C3", "which_is": "C bonded to O and 2 C", "atoms_like_it_with_itself": 4, "bond_lengths_ang": {"O": [1.27], "C": [1.4, 1.5]}, "binding_energy_eV": {"r²SCAN": 292.45, "HSE06": 292.63, "RPBE": 292.2, "PBEsol": 292.42}, "shifts": [{"from": "free CH4's C bonded to 4 H", "eV": {"r²SCAN": 1.61, "HSE06": 1.79, "RPBE": 1.36, "PBEsol": 1.58}, "initial-state_part_in_r²SCAN_eV": 2.95, "final-state_part_in_r²SCAN_eV": -1.34}], "in_r²SCAN": {"bader_charge_without_and_with_the_hole_e": [0.83, -0.36]}}, {"line": "O 1s", "atom": "O4", "which_is": "O bonded to C and Zn", "atoms_like_it_with_itself": 4, "bond_lengths_ang": {"C": [1.27], "Zn": [1.93]}, "binding_energy_eV": {"r²SCAN": 537.15, "HSE06": 537.08, "RPBE": 537.02, "PBEsol": 537.26}, "shifts": [{"from": "free H2O's O bonded to 2 H", "eV": {"r²SCAN": -2.75, "HSE06": -2.82, "RPBE": -2.88, "PBEsol": -2.64}, "initial-state_part_in_r²SCAN_eV": -0.22, "final-state_part_in_r²SCAN_eV": -2.53}], "in_r²SCAN": {"bader_charge_without_and_with_the_hole_e": [-1.21, -0.71]}}, {"line": "C 1s", "atom": "C5", "which_is": "C bonded to H and 2 C", "atoms_like_it_with_itself": 2, "bond_lengths_ang": {"H": [1.08], "C": [1.4, 1.4]}, "binding_energy_eV": {"r²SCAN": 289.64, "HSE06": 289.64, "RPBE": 289.54, "PBEsol": 289.74}, "shifts": [{"from": "free CH4's C bonded to 4 H", "eV": {"r²SCAN": -1.2, "HSE06": -1.21, "RPBE": -1.3, "PBEsol": -1.1}, "initial-state_part_in_r²SCAN_eV": 0.2, "final-state_part_in_r²SCAN_eV": -1.4}], "in_r²SCAN": {"bader_charge_without_and_with_the_hole_e": [-0.06, -1.28]}}], "agreement_of_the_functionals": {"shifts_whose_sign_they_agree_on": 5, "shifts_whose_sign_they_disagree_on": 0, "their_mean_span": "0.22 eV, or 15% of the shifts' mean size"}, "structure": {"about": "In Å. The atoms with lines are numbered.", "atoms": ["Zn1 0.00 0.00 0.00", "C2 4.08 0.89 -0.37", "C3 -2.40 1.48 0.09", "O4 0.57 -1.32 1.29", "C5 -2.88 0.78 -1.03", "C 2.05 -2.57 2.60", "C 1.79 -1.50 1.58", "C 2.88 -0.79 1.05", "C 2.81 0.24 0.09", "O 1.75 0.69 -0.45", "H 3.11 -2.69 2.82", "H 1.51 -2.33 3.51", "H 1.65 -3.52 2.23", "H 3.86 -1.06 1.40", "H 4.96 0.48 0.11", "H 4.02 1.96 -0.17", "H 4.16 0.78 -1.45", "C -3.26 2.54 0.72", "O -1.27 1.30 0.64", "C -2.21 -0.23 -1.74", "C -2.89 -0.87 -2.92", "O -1.05 -0.67 -1.47", "H -4.22 2.66 0.22", "H -3.43 2.28 1.77", "H -2.72 3.48 0.71", "H -3.87 1.05 -1.38", "H -2.26 -0.73 -3.80", "H -3.88 -0.46 -3.11", "H -2.96 -1.94 -2.74"]}, "run_times": ["the ground state of a molecule in VASP, in PBEsol and then RPBE and then r²SCAN and then HSE06 (29 atoms): 450 s on 16 vCPUs (Intel Xeon).", "a core hole of a molecule in VASP, in PBEsol and then RPBE and then r²SCAN and then HSE06, 5 runs (29 atoms): 496 to 731 s each on 16 vCPUs (AMD EPYC, Intel Xeon)."]}